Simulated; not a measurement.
{"formula": "TiNiSi", "space_group": "Pnma", "property": "Raman spectrum", "method": {"name": "harmonic modes at Γ, from force constants by perturbation theory in r²SCAN", "program": "The DFT code, with our own scripts for the modes and their symmetries", "known_error": "In our tests on 8 metals, half of 23 measured Raman lines were met within 2.1%, but three were 13 to 15% off."}, "notes": ["Only a few kinds of bond are examined in naming a mode's motion, so it may also stretch others.", "The lines' areas aren't calculated.", "The k-points can move a metal's low modes far: in our tests a denser mesh raised one by half in one metal, and made a large imaginary one real in another."], "caution": "Some of these results are doubtful; see the notes after them.", "values": {"lines_allowed_by_symmetry": 18, "strongest_line_cm-1": null, "strongest_line_percent_of_area": null, "strongest_line_efficiency_1e-9_per_cm_per_sr": null, "total_efficiency_1e-9_per_cm_per_sr": null, "lines": [{"frequency_cm-1": 167, "symmetry": "Ag", "kinetic_energy_and_motion": "Ni 44%, Ti 29%, Si 27%"}, {"frequency_cm-1": 167, "symmetry": "B1g", "kinetic_energy_and_motion": "Ti 46%, Ni 31%, Si 23%"}, {"frequency_cm-1": 192, "symmetry": "Ag", "kinetic_energy_and_motion": "Ni 47%, Ti 33%, Si 20%"}, {"frequency_cm-1": 194, "symmetry": "B3g", "kinetic_energy_and_motion": "Ni 86%"}, {"frequency_cm-1": 216, "symmetry": "B2g", "kinetic_energy_and_motion": "Ni 60%, Ti 28%"}, {"frequency_cm-1": 221, "symmetry": "B1g", "kinetic_energy_and_motion": "Ni 61%, Ti 39%"}, {"frequency_cm-1": 226, "symmetry": "B2g", "kinetic_energy_and_motion": "Ni 85%"}, {"frequency_cm-1": 232, "symmetry": "Ag", "kinetic_energy_and_motion": "Ni 62%, Ti 35%"}, {"frequency_cm-1": 237, "symmetry": "B2g", "kinetic_energy_and_motion": "Ni 49%, Ti 39%"}, {"frequency_cm-1": 249, "symmetry": "B3g", "kinetic_energy_and_motion": "Ti 98%"}, {"frequency_cm-1": 251, "symmetry": "Ag", "kinetic_energy_and_motion": "Ti 67%, Ni 32%"}, {"frequency_cm-1": 278, "symmetry": "B2g", "kinetic_energy_and_motion": "Ti 98%"}, {"frequency_cm-1": 377, "symmetry": "B2g", "kinetic_energy_and_motion": "Si 91%"}, {"frequency_cm-1": 386, "symmetry": "Ag", "kinetic_energy_and_motion": "Si 74%; stretches Ni–Si"}, {"frequency_cm-1": 402, "symmetry": "B2g", "kinetic_energy_and_motion": "Si 81%, Ti 18%; stretches Ni–Si"}, {"frequency_cm-1": 411, "symmetry": "B3g", "kinetic_energy_and_motion": "Si 86%; stretches Ni–Si"}, {"frequency_cm-1": 415, "symmetry": "Ag", "kinetic_energy_and_motion": "Si 74%, Ti 23%; stretches Ni–Si"}, {"frequency_cm-1": 434, "symmetry": "B1g", "kinetic_energy_and_motion": "Si 77%; stretches Ni–Si"}], "optical_modes_by_where_symmetry_allows_them": {"Raman": "6Ag + 3B1g + 6B2g + 3B3g", "infrared": "5B1u + 2B2u + 5B3u", "neither Raman nor infrared": "3Au"}}, "structure": {"cell": {"a": 6.128, "b": 3.642, "c": 6.967}, "sites": [["Ti", "4c", 0.0218, 0.25, 0.1814], ["Ni", "4c", 0.1401, 0.25, 0.5603], ["Si", "4c", 0.2667, 0.25, 0.8787]], "relaxed_in": "r²SCAN", "starting_structure": "a measured one from the Crystallography Open Database"}, "ground_state": {"method": "r²SCAN", "program": "dft", "energy_above_hull_meV_per_atom": 0, "magnetic_order": "none"}, "notes_on_the_results": {"notes": ["In r²SCAN the crystal has no gap, so any laser would be in resonance.", "A separate calculation of its harmonic spectrum, by frozen waves, found no imaginary mode at its own wavevectors.", "The remaining notes are on the crystal's structure and ground state.", "Learned potentials relaxed some other structures of this formula and put them higher, and DFT didn't calculate them, so one may still be lower."]}, "run_times": {"this_property": ["r²SCAN DFPT Γ-point phonons with their ground state (12 atoms, 588 k-points): 20 min on 16 vCPUs (AMD EPYC)."]}}